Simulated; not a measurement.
{"formula": "V5(PO4)2(P2O7)2", "space_group": "P2_1/c", "property": "magnetic ground state among collinear orders", "method": {"name": "r²SCAN+U (U = 1 eV on V)", "program": "dft", "known_error": "On oxides and halides with a U in our tests, it told rightly whether a magnet has a net moment or is an antiferromagnet in 158 of 184, missed measured ordered moments by 0.3 μB on average, and gave an order to 10 of 11 that really have none. Its competing phases and elements may have used any of our builds. Put on one zero, their energies agreed within 0.13 meV per atom in nine of ten, but about one magnetic run in fifty ended in another state."}, "notes": ["The moments are spins alone, and a site's is that within a sphere whose radius is about 0.4 of its atom's shortest bond.", "A label such as V1 counts that element's sites, in the structure's order.", "The polarisation is averaged over about 0.1 eV."], "caution": "Some of these results are doubtful; see the notes after them.", "values": {"magnetic_order": "ferrimagnetic", "kind_of_order_is_decided_in_this_method": false, "net_moment_μB_per_formula_unit": 3.0, "magnetisation_T": 0.083, "site_moments_μB": {"V1": 1.67, "V2": 1.84, "V3": -1.5}, "spin_polarisation_at_fermi_level_percent": 100, "whole_band_gap_of_the_insulating_spin_eV": 1.54, "list_of_orders": [{"order": "the ground state's order (spins opposed in all of the V2–V3 pairs at 2.95 Å, none of the V1–V2 pairs at 3.50 Å and none of the V3–V3 pairs at 4.95 Å)", "energy_meV_per_magnetic_atom": -10.4}, {"order": "spins opposed in all of the V2–V3 pairs at 2.95 Å, none of the V1–V2 pairs at 3.50 Å and all of the V3–V3 pairs at 4.95 Å", "energy_meV_per_magnetic_atom": -9.7}, {"order": "spins opposed in all of the V2–V3 pairs at 2.95 Å, all of the V1–V2 pairs at 3.50 Å and all of the V3–V3 pairs at 4.95 Å", "energy_meV_per_magnetic_atom": -7.9}, {"order": "parallel spins", "energy_meV_per_magnetic_atom": 0}]}, "structure": {"cell": {"a": 12.627, "b": 6.59, "c": 10.408, "beta": 104.04}, "sites": [["V", "2a", 0, 0, 0], ["V", "4e", 0.1374, 0.2545, 0.2869], ["V", "4e", 0.3329, 0.0083, 0.805], ["P", "4e", 0.0869, 0.7352, 0.7786], ["P", "4e", 0.2592, 0.1136, 0.0747], ["P", "4e", 0.4188, 0.6967, 0.5967], ["O", "4e", 0.0012, 0.2053, 0.858], ["O", "4e", 0.0033, 0.714, 0.3639], ["O", "4e", 0.1489, 0.5431, 0.8233], ["O", "4e", 0.1609, 0.5825, 0.2724], ["O", "4e", 0.1641, 0.5296, 0.5542], ["O", "4e", 0.2456, 0.2168, 0.6701], ["O", "4e", 0.2738, 0.1923, 0.9409], ["O", "4e", 0.3689, 0.4925, 0.646], ["O", "4e", 0.3704, 0.6303, 0.1591], ["O", "4e", 0.3842, 0.6983, 0.4472], ["O", "4e", 0.4593, 0.1764, 0.8475]], "relaxed_in": "r²SCAN+U (U = 1 eV on V)", "starting_structure": "a calculated one from the Materials Project"}, "ground_state": {"method": "r²SCAN+U", "program": "dft", "energy_above_hull_meV_per_atom": 31}, "notes_on_the_results": {"notes": ["By their coarse meshes of k-points, the list's energies can be several meV off.", "The magnetic order is undecided, since the lowest states are too close to rank with confidence. One of them has opposed spins and no net moment, and the values are for another. Spins are opposed in all of the V2–V3 pairs at 2.89 Å and in none of the V1–V2 pairs at 3.50 Å.", "This is the lowest state found from 78 collinear starts. The list's distances and energies, per V, are from rougher runs with fewer k-points, on the structure relaxed from parallel spins. With the two compared states relaxed and with the full k-points, this state lies 17.1 meV per V below parallel spins. The list leaves out further states, from −7.3 up.", "The electrons with a U may settle in several states, and this is the lowest that a search found in this cell.", "The ground state's Fermi level lies about 0.1 eV above a gap of about 0.8 eV, with 2 electrons between them for every 66 atoms, and about 0.6 eV below a gap of about 1.1 eV, with 8 holes between them for every 66 atoms. It is a half-metal, with its gap in the minority spin.", "The crystal comes out as a metal with its U, which suits insulators: a U favours moments, and an order of charges or orbitals that would open a gap can be missed."]}}